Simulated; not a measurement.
{"formula": "CaTa4O11", "space_group": "P6_322", "property": "an insulator's quasiparticle gap, as photoemission measures it", "method": {"name": "G₀W₀, starting from the crystal as relaxed in r²SCAN", "program": "dft", "settings": {"start": "HSE06"}, "as_run": ["G₀W₀ from HSE06, by the DFT code, on the structure that r²SCAN relaxed in the DFT code, with the screening's full dependence on frequency and without spin–orbit coupling or phonons."], "by_quantity": ["band gap, least direct gap: G₀W₀ from HSE06"], "in_general": "One step of many-body perturbation theory corrects a starting functional's band edges for screened exchange and correlation. Excitons, phonons and spin–orbit coupling, which usually lower absorption edges, are left out. Started from r²SCAN it averaged 0.1 eV above 24 simple solids' measured gaps, and started from HSE06 0.3, scattering by 0.2. From r²SCAN, shallow filled d levels left gaps too narrow, by 1.4 eV in CuCl and 0.5 in ZnO, probably partly because our basis is incomplete. The DFT code calculates the quasiparticle levels. Our own scripts extrapolate them in plane waves and k-points, interpolate the corrections onto the crystal's denser bands, and for heavy atoms may estimate spin–orbit coupling from its effect in r²SCAN."}, "notes": ["G₀W₀ from HSE06, by the DFT code, on the structure that r²SCAN relaxed in the DFT code, with the screening's full dependence on frequency and without spin–orbit coupling or phonons."], "structure": {"cell": {"a": 6.222, "c": 12.287}, "sites": [["Ca", "2c", "1/3", "2/3", 0.25], ["Ta", "2d", "1/3", "2/3", 0.75], ["Ta", "6g", 0.6414, 0, 0], ["O", "4f", "1/3", "2/3", 0.034], ["O", "6g", 0.2457, 0, 0], ["O", "12i", 0.0545, 0.4343, 0.6557]], "relaxed_in": "r²SCAN", "starting_structure": "a measured one from the Crystallography Open Database"}, "values": {"band_gap_by_G₀W₀_from_HSE06_in_eV": 5.87, "least_direct_gap_by_G₀W₀_from_HSE06_in_eV": 5.97, "excess_of_the_least_direct_gap_over_the_band_gap_by_G₀W₀_from_HSE06_in_eV": 0.1}, "notes_on_the_results": {"notes": ["Band gap by G₀W₀: 5.87 eV, indirect, from A to a point near k = (0.32, 0.32, 0.2). The least direct gap is 5.97 eV, at a point near k = (0, 0, 0.25). Here k is in the reciprocal axes of the conventional cell.", "In HSE06, G₀W₀'s two edge states lie 5.15 eV apart. With bare exact exchange in place of HSE06's exchange and correlation they would lie 14.0 eV apart, so screening takes back 8.2 eV. The quasiparticles' weights Z are 0.79 at the top and 0.82 at the bottom.", "Convergence: 18 k-points, with the screening and the empty bands cut off at 100 eV, give an unconverged 5.49 eV. Extrapolating the mesh, from 4 and 18 points, changes that by −0.02 eV. Extrapolating the basis, by runs with harder PAW files and cutoffs of up to 260 eV on a coarser mesh, from r²SCAN, and by a remainder that is fitted to higher cutoffs in small cells, changes it by +0.39 eV. The numerical error is about ±0.09 eV, mostly from the basis.", "Spin–orbit coupling narrows r²SCAN's gap by 0.21 eV."], "on_the_method": {"caveats": ["The numerical error is about ±0.09 eV, mostly from the basis."], "uncertainty_of_the_calculation": {"band gap": "0.09 eV"}}}, "run_times": {"this_calculation": ["G₀W₀@HSE06 quasiparticle energies with their ground state (32 atoms, 4 k-points, 1,063 bands, 100 eV screening cutoff): 80 s on 4 vCPUs (AMD EPYC).", "G₀W₀@HSE06 quasiparticle energies with their ground state (32 atoms, 18 k-points, 1,063 bands, 100 eV screening cutoff): 3.8 min on 16 vCPUs (AMD EPYC).", "G₀W₀@r²SCAN quasiparticle energies with their ground state, 2 runs (32 atoms, 4 k-points): 39 s (1,063 bands, 100 eV screening cutoff) and 66 s (1,190 bands, 105 eV screening cutoff) on 4 vCPUs.", "G₀W₀@r²SCAN quasiparticle energies with their ground state (32 atoms, 4 k-points, 2,166 bands, 165 eV screening cutoff): 65 s on 16 vCPUs (AMD EPYC).", "G₀W₀@r²SCAN quasiparticle energies with their ground state (32 atoms, 4 k-points, 4,105 bands, 260 eV screening cutoff): 3.1 min on 60 vCPUs (Intel Xeon).", "r²SCAN single point with band energies, 2 runs (32 atoms, 32 k-points): 24 s (bands at 4 k-points) and 33 s (bands at 2 k-points) on 4 vCPUs.", "r²SCAN+SOC single point with band energies (32 atoms, 32 k-points, with a search for the band edges over many further k-points): 40 s on 16 vCPUs (AMD EPYC).", "Together these used 4.9 vCPU-hours."]}}